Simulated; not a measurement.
{"formula": "La2YScO6", "space_group": "P2_1/c", "property": "lattice thermal conductivity", "of": {"temperature_K": 300}, "method": {"name": "the phonons' Boltzmann equation with three-phonon, four-phonon and isotope scattering, and wave-like tunnelling between branches, on forces from r²SCAN", "program": "The DFT code, phono3py 4.13 and FourPhonon 1.3, with our own scripts for the force constants", "known_error": "In our test of r²SCAN near 300 K on 44 crystals that are bonded in three dimensions, it lay typically 13% above single crystals' measured values and 50% above polycrystals', and one in ten was off by a factor of 2."}, "notes": ["Y and Sc are ordered here on sites with like surroundings, over which a real sample may mix them at random. The conductivity is the ordered model's. Scattering by disorder is left out, so the disordered alloy's may be several times lower, above all where it mixes unlike masses.", "The conductivity is a mean over directions, for the perfect lattice as it is at 0 K, whether or not that survives to this temperature.", "The force constants were fitted to the forces in 70 randomly displaced supercells, with Born charges found by perturbation theory with r²SCAN.", "The strongest bonds set the cubic forces' share, which says little of a loosely held atom.", "The carriers' medians are weighted by the heat that each mode carries, and that of the free path needn't be the product of the other two. These medians follow whichever modes still carry the heat, so more scattering can raise them.", "Branches are counted from the lowest at each wavevector.", "The phonons' mesh has 315 wavevectors, and a listed mode's share of the heat is that of all its equivalent wavevectors together. The modes nearest Γ also stand for the longer waves that the mesh misses, so their shares, and those of the lowest frequencies, depend on the mesh. The four-phonon rates are sampled at random, so the lifetime and share of a mode that is scattered mostly that way can be far off.", "Tunnelling between branches is in the conductivity, and is left out of the shares of the heat and of the medians.", "Wavevectors q are in the reciprocal axes of the conventional cell.", "The remaining notes are on the crystal's structure and ground state.", "The gap in r²SCAN is typically 20 to 30% too narrow, by our tests."], "values": {"conductivity_W_per_m_K": 2.7, "conductivity_by_axis_W_per_m_K": {"a": 2.7, "b": 2.6, "c": 2.8}, "principal_conductivities_W_per_m_K": [2.6, 2.7, 2.9], "isotopically_pure_conductivity_W_per_m_K": 2.7, "conductivity_in_100_nm_grains_W_per_m_K": 2.0, "conductivity_by_axis_within_one_100_nm_grain_W_per_m_K": {"a": 2.0, "b": 1.9, "c": 2.0}, "frequency_below_which_heat_is_carried_in_100_nm_grains_cm-1": {"50%": 62, "90%": 233}, "percent_of_heat_by_the_lowest_three_branches_in_100_nm_grains": 65, "lattice_thermal_diffusivity_mm2_per_s": 1.1, "isochoric_heat_capacity_MJ_per_m3_K": 2.4, "heat_carriers": {"median_free_path_nm": 37, "median_speed_km_per_s": 3.0, "median_lifetime_ps": 10, "percent_of_heat_capacity_that_carries_half_the_heat": 0.34}, "frequency_below_which_heat_is_carried_cm-1": {"50%": 50, "90%": 189}, "percent_of_heat_by_frequency_cm-1": {"0 to 50": 49, "50 to 100": 31, "100 to 150": 7, "150 to 200": 4, "200 to 250": 3, "250 to 300": 1, "over 300": 4}, "percent_of_heat_by_branch": {"1": 23, "2": 24, "3": 29, "4": 1, "5": 1, "6": 1, "7 to 60": 21}, "modes_that_carry_the_most_heat": [{"branch": 3, "at": "q = (1/9, 0, 0)", "equivalent_wavevectors": 2, "frequency_cm-1": 49, "speed_km_per_s": 6.0, "lifetime_ps": 23, "percent_of_heat": 5.7}, {"branch": 3, "at": "q = (0, 1/7, 0)", "equivalent_wavevectors": 2, "frequency_cm-1": 51, "speed_km_per_s": 5.8, "lifetime_ps": 19, "percent_of_heat": 5.1}, {"branch": 3, "at": "q = (0, 0, 1/5)", "equivalent_wavevectors": 2, "frequency_cm-1": 47, "speed_km_per_s": 5.5, "lifetime_ps": 20, "percent_of_heat": 4.2}, {"branch": 1, "at": "q = (0, 0, 1/5)", "equivalent_wavevectors": 2, "frequency_cm-1": 28, "speed_km_per_s": 3.4, "lifetime_ps": 44, "percent_of_heat": 3.7}, {"branch": 3, "at": "q = (1/9, 0, −1/5)", "equivalent_wavevectors": 2, "frequency_cm-1": 48, "speed_km_per_s": 6.2, "lifetime_ps": 14, "percent_of_heat": 3.6}, {"branch": 1, "at": "q = (1/9, 0, −1/5)", "equivalent_wavevectors": 2, "frequency_cm-1": 25, "speed_km_per_s": 3.3, "lifetime_ps": 39, "percent_of_heat": 2.9}, {"branch": 2, "at": "q = (0, 1/7, 0)", "equivalent_wavevectors": 2, "frequency_cm-1": 30, "speed_km_per_s": 3.7, "lifetime_ps": 25, "percent_of_heat": 2.8}, {"branch": 3, "at": "q = (0, 1/7, 1/5)", "equivalent_wavevectors": 4, "frequency_cm-1": 71, "speed_km_per_s": 5.4, "lifetime_ps": 7.1, "percent_of_heat": 2.6}], "heat_capacity_weighted_anharmonic_linewidth_percent_of_frequency": 3.5, "cubic_forces_at_classical_thermal_displacements_percent_of_harmonic": 14, "four_phonon_percent_of_heat_carrying_phonons_scattering": 15, "tunnelling_percent_of_conductivity": 16}, "structure": {"cell": {"a": 5.776, "b": 5.957, "c": 10.094, "beta": 124.6}, "sites": [["La", "4e", 0.264, 0.0488, 0.7496], ["Y", "2a", 0, 0, 0], ["Sc", "2d", 0.5, 0, 0.5], ["O", "4e", 0.1428, 0.0466, 0.2583], ["O", "4e", 0.266, 0.6915, 0.06], ["O", "4e", 0.374, 0.2056, 0.0631]], "relaxed_in": "r²SCAN", "starting_structure": "a calculated one from the Alexandria database"}, "ground_state": {"method": "r²SCAN", "program": "dft", "energy_above_hull_meV_per_atom": 21, "magnetic_order": "none"}, "notes_on_the_results": {"notes": ["The direction of the lowest principal value lies along b.", "The conductivity would be 17% higher without four-phonon scattering, and unchanged in the relaxation-time approximation.", "Our own correction for the longest sound waves, which phono3py's mesh samples poorly, gives 18% of the conductivity.", "The grains' walls are taken to scatter every phonon. The conductivity in grains includes 0.44 W/(m K) of tunnelling, which was calculated again with the walls' scattering added to the modes' widths. The values by axis within one grain include tunnelling.", "Tunnelling isn't calculated again for the mean values without four-phonon scattering and with one isotope of each element, but is held at 0.44 W/(m K).", "By the fitted force constants, the lowest optical mode at Γ is 87 cm⁻¹, with 69% of its kinetic energy on La, 17% on Y and 14% on O; and the lowest mode of the waves that double the cell, at q = (1/2, 1/2, 1/2), is 54 cm⁻¹, with 66% of its kinetic energy on La, 20% on O and 11% on Y. A mode can be low because its atoms are heavy, so these shares needn't show which atom is held most loosely.", "A separate calculation of its harmonic spectrum, by frozen waves, found no imaginary mode at its own wavevectors."]}, "run_times": {"this_property": ["Drawing of randomly displaced supercells: 1 s on 4 vCPUs (AMD EPYC).", "r²SCAN single point, 64 runs: from 9 s (60 atoms, 6 k-points) to 35 s (100 atoms, 2×2×2 k-mesh) on 16 vCPUs (AMD EPYC), summing to 17 min.", "r²SCAN single point, 10 runs: from 22 s to 25 s (both of those: 60 atoms, 4 k-points) on 4 vCPUs (AMD EPYC), summing to 4.0 min.", "r²SCAN DFPT permittivity and Born charges with their ground state (20 atoms, 36 k-points, further k-points of its own for the field's response): 17 s on 16 vCPUs (AMD EPYC).", "phono3py and FourPhonon, phonon Boltzmann transport with three-phonon scattering and randomly sampled four-phonon processes, after a fit of force constants to given forces (20 atoms, 315 three-phonon q-points): 6.0 min on 16 vCPUs (AMD EPYC).", "Together these used 6.5 vCPU-hours."]}}